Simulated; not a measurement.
{"formula": "Pt3Pb", "space_group": "Pm-3m", "property": "Seebeck coefficient against doping and temperature", "of": {"carriers": "electrons"}, "method": {"name": "Boltzmann equation at a constant relaxation time, on r²SCAN's bands with spin–orbit coupling", "program": "The DFT code and BoltzTraP2 26.3.1", "known_error": "In our tests on six undoped semimetals at 300 K, it had the wrong sign in four, and missed the measured coefficients by 9 to 177 μV/K. In later tests with the DFT code on ScAs and WSi₂, whose bands overlap by over 1 eV, it had the right signs, and missed their small coefficients by up to 7 μV/K. Our only test on a doped crystal whose bands overlap by over 0.1 eV in r²SCAN was Cu₃SbSe₄, which is really a semiconductor, and there it missed measured coefficients by up to 340 μV/K."}, "notes": ["BoltzTraP2 interpolated the bands from 404 k-points that symmetry leaves distinct, and misses further points near the edges by about 1 meV.", "Each mass is that of one parabolic band with as many electrons and the same conductivity or Seebeck coefficient. Those are of the electrons alone, and count the undoped crystal's own among them.", "While one sign of carrier conducts, the coefficient depends on how the relaxation time changes with energy, and not on its length. The second set of values has scattering in proportion to the density of states, which in doped crystals missed measurements by more, nearly always falling short, and sometimes had the wrong sign. Among undoped semimetals it had the measured sign in CoSi, NbP, NbAs, TaAs and ScAs, but on r²SCAN's bands not in Fe₂VAl.", "Doping only moves the Fermi level in the static crystal's bands, which is crude at 10²¹ per cm³. Phonon drag and polarons are left out, and whether the crystal can be so doped or so heated isn't calculated."], "caution": "Some of these results are doubtful; see the notes after them.", "structure": {"cell": {"a": 4.093}, "sites": [["Pt", "3c", 0, 0.5, 0.5], ["Pb", "1a", 0, 0, 0]], "relaxed_in": "r²SCAN", "starting_structure": "a measured one from the Crystallography Open Database"}, "values": {"net_doping_per_cm3": [1e+18, 1e+19, 1e+20, 1e+21], "seebeck_coefficient_microvolt_per_K": {"300 K": [28, 28, 27, -8], "600 K": [25, 24, 22, -17], "900 K": [13, 13, 9, -26]}, "seebeck_coefficient_with_scattering_by_density_of_states_microvolt_per_K": {"300 K": [-63, -63, -67, -66], "600 K": [-82, -82, -83, -66], "900 K": [-75, -75, -75, -61]}, "conductivity_over_relaxation_time_1e18_per_ohm_m_s": {"300 K": [56, 56, 55, 49], "600 K": [61, 61, 60, 60], "900 K": [70, 70, 70, 72]}, "undoped_seebeck_coefficient_microvolt_per_K": {"300 K": 28, "600 K": 25, "900 K": 13}, "undoped_seebeck_coefficient_with_scattering_by_density_of_states_microvolt_per_K": {"300 K": -63, "600 K": -82, "900 K": -75}, "undoped_conductivity_over_relaxation_time_1e18_per_ohm_m_s": {"300 K": 56, "600 K": 61, "900 K": 70}, "undoped_carriers_of_each_sign_per_cm3": {"300 K": 7.8e+20, "600 K": 9.1e+20, "900 K": 1.1e+21}, "fermi_level_above_the_conduction_band_bottom_eV": {"300 K": [0.16, 0.16, 0.16, 0.22], "600 K": [0.18, 0.18, 0.18, 0.25], "900 K": [0.2, 0.2, 0.21, 0.28]}, "conductivity_mass_in_electron_masses": {"300 K": [0.79, 0.79, 0.79, 0.73], "600 K": [0.76, 0.76, 0.75, 0.72], "900 K": [0.74, 0.74, 0.73, 0.72]}, "seebeck_mass_in_electron_masses": {"300 K": [1.7, 1.7, 1.6, 1.5], "600 K": [1.5, 1.5, 1.5, 1.4], "900 K": [1.5, 1.5, 1.5, 1.4]}, "highest_power_factor_over_relaxation_time_1e10_W_per_m_K2_s": {"300 K": 0.28, "600 K": 1.7, "900 K": 4.8}, "doping_at_that_power_factor_per_cm3": {"300 K": 1e+21, "600 K": 1e+21, "900 K": 1e+21}, "seebeck_coefficient_at_that_power_factor_microvolt_per_K": {"300 K": -8, "600 K": -17, "900 K": -26}, "overlap_of_these_bands_eV": 0.23}, "ground_state": {"method": "r²SCAN", "program": "dft", "energy_above_hull_meV_per_atom": 37, "magnetic_order": "none"}, "notes_on_the_results": {"notes": ["The undoped crystal's own electrons and holes change the coefficient by 10 μV/K or more up to 10²¹ per cm³ at 300 K, up to 10²¹ at 600 K and up to 10²¹ at 900 K, and the second set's often at heavier doping and lower temperature too. Those values, of which some even have their sign reversed, hang on the overlap, and on giving electrons and holes the same relaxation time. HSE06 gives these bands no gap.", "The bands have an overlap of 0.23 eV, against an overlap of 0.45 eV without spin–orbit coupling. A narrow gap or an overlap can change much with the method, and these results with it.", "Within 0.3 eV of their bottom, the conduction bands have minima at R (one valley, shared by 2 bands). Valleys with a barrier of under 15 meV between them count as one.", "If the real crystal has a gap, even HSE06 may leave it too narrow or closed, since the structure was relaxed without one, which can move the bonds that set it.", "The undoped values hang on the overlap, and the coefficient above all on the assumption that electrons and holes have the same relaxation time. At 300, 600 and 900 K the two sets disagree even in its sign, so the bands alone don't settle it.", "The highest power factor is sought among the dopings of 10¹⁷ to 10²¹ per cm³ that give the coefficient the carriers' own sign, and leave the Fermi level within 0.5 eV of the overlap. At 300, 600 and 900 K it is still rising at one of those limits. At 300, 600 and 900 K its coefficient is under 100 μV/K in size, so the carriers' own conduction of heat would leave a poor thermoelectric.", "The remaining notes are on the crystal's structure and ground state.", "Spin–orbit coupling takes the ground state's density of states at the Fermi level from 0.29 to 0.36 per eV per atom."]}, "run_times": {"this_property": ["r²SCAN+SOC single point with band energies (4 atoms, 686 k-points, bands at 35 k-points): 15 s on 4 vCPUs (Intel Xeon).", "r²SCAN+SOC single point with band energies, 2 runs (4 atoms, 686 k-points): 6 s (bands at 247 k-points) and 11 s (bands at 162 k-points) on 16 vCPUs.", "BoltzTraP2, band interpolation and Boltzmann transport (4 atoms, 9 bands, 404 irreducible k-points): 7 s on 4 vCPUs (AMD EPYC).", "BoltzTraP2, band interpolation and search for valleys (4 atoms, 9 bands, 404 irreducible k-points): 4 s on 4 vCPUs (AMD EPYC).", "Together these used 6.3 vCPU-minutes."]}}